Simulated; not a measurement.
{"step": "AlH3(N(CH3)3)* → AlH2(N(CH3)3)* + H*", "face": "Ni(111)", "about": "Part of a network of reactions for the thermal atomic layer deposition of Ni on itself. The slab was cut from the crystal at rev-vdW-DF2's lattice (a = 3.497 Å), and is 6.1 Å thick, with its lowest 50% of atoms held. It's a magnet in rev-vdW-DF2, with up to 0.7 μB on an atom, and the learned potentials that proposed its structures take no spin. In rev-vdW-DF2's tests of this slab with Cl, CO and an adatom, a finer k-mesh than the energies' moved an energy of adsorption by up to 0.01 eV (0.8%), a wider cell (where the site was the same) by 0.007 eV (0.4%), and more held layers by 0.01 eV (0.6%), where the percentages are of those energies' mean size. r²SCAN+rVV10 makes the clean slab a stronger magnet than rev-vdW-DF2 does (0.81 μB an atom against 0.65), and can stand apart on it: counted from CH₄ and H₂, it puts a C atom 0.48 eV higher, against at most 0.13 on the pure metals without spin.", "method": "Plane-wave PAW DFT in our DFT code. rev-vdW-DF2 made the structures and vibrations, from starts that learned potentials proposed, and r²SCAN+rVV10, optB88-vdW and RPBE are single points on those structures. optB88-vdW is close kin to rev-vdW-DF2, so their agreement shows little, and RPBE has no dispersion, so it binds large fragments too weakly. A star marks what is adsorbed. Each fragment is alone in its cell on a clean face, where a film that grows is crowded and rough. Energies are electronic, with no zero-point energy unless they say so. The slab is Ni64, with its lowest 32 atoms held, in a cell of 0.85 nm² by 25 Å, with a dipole correction. Its k-mesh is 2×2 shifted for structures and 3×3 shifted for energies, which are extrapolated from a Gaussian smearing of 0.2 eV. Each energy had a search for lower electronic states. rev-vdW-DF2's also tested for a magnet, and the other methods have spin only where it found one. Wavenumbers are with the slab held still, so by the reduced mass the stretch of a bond to one of its atoms is too low, by up to about half where that atom is much the lighter. Reactants and products are each at their lowest found, and apart, from runs that aren't among those timed here. For a metal complex that any cycle doses, a whole silane, H2, O2, O3 and N2O, that is only among the forms in which it lands from the gas. Free molecules and solids were relaxed in rev-vdW-DF2 too, in cells and meshes of their own, and each method has one cutoff for them and the slab. Atoms count as bonded within 1.22 times the sum of their covalent radii plus 0.1 Å, and hollows of different stacking aren't told apart.", "search": "The learned potential PET-MAD began 18 scans and 40 guesses with the bonds half made, and refined the lowest, which it also tried at 24 other places. Another learned potential climbed from 32 copies of the lowest tops. DFT tried 2 of the lowest paths, and a lower one may exist. Moves between sites and conformers are taken to be faster than the step. One calculator jumped between all these structures, which is the likely cause of any warning on its trajectory's energy.", "known_errors": ["Against 15 barriers of small molecules on Ru, Rh, Ir and NiAl, derived from measurements (three are those of functionals that match molecular beams, one of them RPBE), the mean absolute error was 0.41 eV (46% of the mean size) in rev-vdW-DF2, 0.50 (55%) in r²SCAN+rVV10, 0.35 (39%) in optB88-vdW and 0.16 (18%) in RPBE. On average rev-vdW-DF2 put the 7 from the gas 0.56 eV (77%) too low, the 5 splittings on the surface 0.29 eV (31%) too low and the 3 recombinations 0.28 eV (22%) too high. In rev-vdW-DF2, 29 differences between them of over 0.2 eV (0.87 on average) were 58% off, and 86% had the right sign. So rev-vdW-DF2 missed our pass mark (0.2 eV and 25%, with differences under 50% off and 85% right in sign). RPBE met it. Trends between faces are barely tested. No measured case had a halogen, a precursor or a large ligand, or was on Mo or a silicide.", "In all 26 whole reactions that were checked against tabulated enthalpies (of metal halides, carbonyls and RuO₄), all four methods put the way from the gaseous precursor to the film too far uphill, by a mean 1.6 to 1.9 eV a molecule (47% to 57% of the mean size). Their spread doesn't show this error, and how it's shared among the steps is unknown.", "A random 162 steps were searched again on PET-MAD alone, about three times as hard and from another seed. In rev-vdW-DF2 its top was over 0.1 eV lower (about 14% of a typical barrier) in 24, and that much higher in 11. Only 10 of the lower ones were converged saddles that lead to the products, and those were at most 0.5 eV lower.", "As a test of the program alone, VASP made r²SCAN+rVV10 single points on the same structures for 1099 steps of smaller fragments without spin. Its barriers differed from our DFT code's by a mean 0.004 eV (0.6% of their mean size), and by at most 0.03."], "outcome": "The top is a saddle that was converged on DFT's forces, with a negative curvature along its mode. DFT relaxations from its two sides gave the structures before and after it. Those could stop at 0.05 eV/Å, so either may be a shelf and no true minimum.", "top_above_the_reactants_eV": {"rev-vdW-DF2": 0.01, "r²SCAN+rVV10": 0.03, "optB88-vdW": 0.02, "RPBE": 0.02, "range": "0.02 eV, of values near zero (0.02 eV without RPBE)"}, "top_above_the_free_molecule_eV": {"rev-vdW-DF2": -2.92, "r²SCAN+rVV10": -3.22, "optB88-vdW": -2.77, "RPBE": -1.73, "range": "1.49 eV, 56% of their mean size (0.45 eV without RPBE)", "signs": "agree"}, "reaction_energy_eV": {"rev-vdW-DF2": -0.25, "r²SCAN+rVV10": -0.17, "optB88-vdW": -0.24, "RPBE": -0.21, "range": "0.08 eV, 37% of their mean size (0.08 eV without RPBE)", "signs": "agree"}, "rates": {"about": "By transition-state theory, at kT/h over the highest in free energy of the top and the two sides, with no tunnelling, diffusion or count of equivalent paths. Where two fragments meet, a constant is per site, and is to be multiplied by both coverages. The adsorbate's atoms vibrate harmonically on a rigid slab, with imaginary modes and those under 50 cm⁻¹ raised to that, which understates the entropy of what is loosely bound.", "°C": [200, 300, 400], "forward": {"rev-vdW-DF2_zero_point_change_to_the_top_eV": -0.04, "rev-vdW-DF2_prefactor_over_the_top_at_300_°C_per_s": "7.6e+12", "log10_rate_constant_per_s": {"rev-vdW-DF2": [13.0, 13.1, 13.1], "r²SCAN+rVV10": [12.9, 12.9, 13.0], "optB88-vdW": [13.0, 13.1, 13.1], "RPBE": [13.0, 13.0, 13.1], "range": [0.1, 0.2, 0.1], "range_without_RPBE": [0.1, 0.2, 0.1]}}, "backward": {"rev-vdW-DF2_zero_point_change_to_the_top_eV": -0.04, "rev-vdW-DF2_prefactor_over_the_top_at_300_°C_per_s": "1.3e+13", "log10_rate_constant_per_s": {"rev-vdW-DF2": [10.5, 11.1, 11.5], "r²SCAN+rVV10": [11.3, 11.7, 12.0], "optB88-vdW": [10.7, 11.2, 11.6], "RPBE": [11.0, 11.4, 11.8], "range": [0.8, 0.6, 0.5], "range_without_RPBE": [0.8, 0.6, 0.5]}}, "from_the_gas": {"about": "Of an ideal gas that is trapped at every collision, and then either leaves or takes this step, on 15 sites a nm².", "collisions_per_site_and_s_at_10_Pa": [8600.0, 7800.0, 7200.0], "log10_chance_per_collision": {"rev-vdW-DF2": [0.0, 0.0, 0.0], "r²SCAN+rVV10": [0.0, 0.0, 0.0], "optB88-vdW": [0.0, 0.0, 0.0], "RPBE": [0.0, 0.0, 0.0], "range": [0.0, 0.0, 0.0], "range_without_RPBE": [0.0, 0.0, 0.0]}}}, "in_rev-vdW-DF2": {"apart": {"AlH3(N(CH3)3)*": "Al to 3 Ni; H to 1 Ni (×3)", "AlH2(N(CH3)3)*": "Al to 3 Ni; H to 1 Ni (×2)", "H*": "H to 3 Ni"}, "along_the_path": {"before": {"eV_against_the_top_on_the_structures_mesh": -0.01, "parting_Al1–H15_Å": 1.86, "bonded": "Al to 3 Ni; H to 1 Ni (×3)"}, "top": {"eV_against_the_top_on_the_structures_mesh": 0.0, "parting_Al1–H15_Å": 2.01, "bonded": "Al to 3 Ni; H to 1 Ni (×3)"}, "after": {"eV_against_the_top_on_the_structures_mesh": -0.23, "parting_Al1–H15_Å": 2.93, "bonded": "Al to 3 Ni; H to 3 Ni; H to 1 Ni (×2)"}}, "at_the_top": {"bonds_to_the_slab_Å": {"Al1–Ni(s)": [2.24, 2.28, 2.28], "H15–Ni(s)": [1.53], "H16–Ni(s)": [1.57], "H17–Ni(s)": [1.58]}, "own_bonds_Å": {"Al1–N6": 2.0, "C2–N6": 1.49, "N6–C7": 1.49, "N6–C11": 1.49, "Al1–H15": 2.01, "Al1–H16": 1.83, "Al1–H17": 1.81}, "bader_charge_e": 0.82, "bader_charges_e": {"Al1": 2.15, "C2": 0.27, "N6": -1.15, "C7": 0.27, "C11": 0.28}, "work_function_eV": {"clean": 5.33, "with_it": 2.53}, "d_band_centre_of_the_bonded_atoms_when_clean_eV": -1.46, "moment_of_the_cell_μB": {"clean": 41.45, "with_it": 40.13}, "largest_move_of_a_slab_atom_Å": 0.14, "wavenumbers_cm-1": "220i 44 60 62 150 154 170 229 259 268 278 288 302 326 362 408 410 413 549 798 853 898 975 979 1036 1085 1085 1224 1226 1226 1393 1394 1424 1433 1434 1435 1452 1453 1464 1497 1539 1685 2928 2929 2934 3013 3014 3015 3038 3041 3042", "structure_Å": "Al1 0.00 0.00 1.71; C2 -1.27 1.08 4.01; H3 -1.23 2.05 3.49; H4 -2.16 0.54 3.67; H5 -1.33 1.25 5.10; N6 -0.06 0.29 3.69; C7 1.17 1.03 4.11; H8 1.15 1.18 5.20; H9 2.06 0.45 3.82; H10 1.20 2.00 3.60; C11 -0.11 -1.04 4.36; H12 -0.15 -0.90 5.46; H13 0.78 -1.62 4.09; H14 -1.01 -1.57 4.03; H15 0.28 1.96 1.41; H16 -1.51 -1.03 1.62; H17 1.52 -0.99 1.63; Ni(s) -1.33 -0.86 0.07; Ni(s) 0.00 1.44 0.00; Ni(s) 1.33 -0.87 0.07"}}, "doubts": ["Some of these results are doubtful; see the notes after them."], "notes_on_the_results": {"doubts": ["On PET-MAD the molecule broke as it landed in 73 of 112 tries, so it probably also has a faster way to split than this one."]}, "run_times": ["a search for a fragment's poses with the learned potential PET-MAD (81 atoms): 1,362 s on 16 vCPUs (AMD EPYC).", "a search for a step's saddles with the learned potential PET-MAD (81 atoms): 615 s on 16 vCPUs (AMD EPYC).", "rev-vdW-DF2 search for a saddle and its ends in our DFT code, with the learned potential PET-MAD choosing the steps (81 atoms): 640 s on 16 vCPUs (AMD EPYC).", "rev-vdW-DF2 relaxation of a slab in our DFT code (64 atoms): 78 s on 16 vCPUs (AMD EPYC).", "rev-vdW-DF2 single point on a slab in our DFT code, with a search for lower electronic states, 3 runs (64 to 81 atoms): 123 to 368 s each on 16 vCPUs (AMD EPYC, Intel Xeon).", "r²SCAN+rVV10 single point on a slab in our DFT code, with a search for lower electronic states, 2 runs (64 to 81 atoms): 859 to 1,032 s each on 16 vCPUs (AMD EPYC, Intel Xeon).", "optB88-vdW single point on a slab in our DFT code, with a search for lower electronic states, 2 runs (64 to 81 atoms): 303 to 463 s each on 16 vCPUs (Intel Xeon).", "RPBE single point on a slab in our DFT code, with a search for lower electronic states, 2 runs (64 to 81 atoms): 187 to 292 s each on 16 vCPUs (Intel Xeon).", "searches for saddles and their ends with a learned potential, and not DFT (81 atoms): 16 s on one shared H100.", "rev-vdW-DF2 force constants of an adsorbate by finite differences in our DFT code, 3 runs (81 atoms): 849 to 1,579 s each on 16 vCPUs (AMD EPYC, Intel Xeon)."]}